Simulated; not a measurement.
{"formula": "Hg(NO3)I", "space_group": "Pnma", "property": "surface energy and band edges", "of": {"face": "(0 1 3)", "termination": "I, with O at 0.20 Å beneath it as cut"}, "method": {"name": "r²SCAN+rVV10 on a slab", "program": "dft"}, "notes": ["The cut parts a slightly buckled plane of atoms, and a face that ends in the whole plane can have very different values.", "The slab is bare and stoichiometric. A learned potential (PET-OMat) chose its cut and starting positions, from which r²SCAN+rVV10 relaxed it.", "The values leave out spin–orbit coupling.", "The remaining notes are on the crystal's structure and ground state.", "The gap in r²SCAN+rVV10 is typically 20 to 30% too narrow, by our tests."], "caution": "Some of these results are doubtful; see the notes after them.", "values": {"surface_energy_J_per_m2": null, "ionisation_energy_eV": null, "electron_affinity_eV": null}, "structure": {"cell": {"a": 7.268, "b": 5.248, "c": 12.547}, "sites": [["Hg", "4c", 0.0949, 0.25, 0.2351], ["N", "4c", 0.071, 0.25, 0.845], ["I", "4c", 0.3727, 0.25, 0.0932], ["O", "4c", 0.4376, 0.25, 0.72], ["O", "8d", 0.1354, 0.0423, 0.8765]], "relaxed_in": "r²SCAN+rVV10", "starting_structure": "a calculated one from the Materials Project", "slab": {"atoms": 96, "thickness_A": 13.1, "surface_cell": {"a": 7.27, "b": 20.13, "gamma": 90.0}}}, "ground_state": {"method": "r²SCAN+rVV10", "program": "dft", "energy_above_hull_meV_per_atom": 0, "magnetic_order": "none"}, "notes_on_the_results": {"notes": ["More than 3.5 Å below the face, neighbouring atoms move 0.5 Å against each other as the slab relaxes, so it may no longer be a piece of this crystal. So its figures are unreliable, and none is given as a value.", "The cut breaks 5.5 Hg–O (2.64 to 2.67 Å) bonds per nm², besides 2.7 Hg–O (3.06 Å) contacts, for the two new faces together."], "on_the_method": {"known_error": "None applies, since it gives no value."}}, "run_times": {"this_property": ["The learned potential PET-OMat, first guess at the structure, which DFT may not use (24 atoms): 10 s on 4 vCPUs (AMD EPYC).", "The learned potential PET-OMat, screening and relaxations of candidate slabs, 3 runs (at most 128 atoms): from 5.4 min (1 face) to 21 min (14 faces) on 16 vCPUs (AMD EPYC), summing to 32 min.", "r²SCAN+rVV10 relaxation in a fixed cell, 7 runs (cell with vacuum): from 21 s (24 atoms, 12 k-points, 5 steps) to 4.2 min (144 atoms, 3 k-points, 9 steps) on 16 vCPUs (Intel Xeon), summing to 15 min.", "r²SCAN+rVV10 single point, 5 runs (24 atoms): from 15 s (6 k-points, cell with vacuum) to 25 s (12 k-points, cell with vacuum) on 4 vCPUs (Intel Xeon), summing to 98 s.", "r²SCAN+rVV10 single point, 7 runs (cell with vacuum): from 22 s (48 atoms, 12 k-points) to 82 s (144 atoms, 3 k-points) on 16 vCPUs (Intel Xeon), summing to 5.6 min.", "r²SCAN+rVV10 single point with band energies, 3 runs (cell with vacuum): from 63 s (48 atoms, 12 k-points, bands at 22 k-points) to 3.8 min (144 atoms, 3 k-points, bands at 11 k-points) on 16 vCPUs (Intel Xeon), summing to 7.2 min.", "r²SCAN+rVV10 single point with band energies, 2 runs (24 atoms, bands at 1 k-point): 16 s (18 k-points) and 21 s (30 k-points) on 4 vCPUs (Intel Xeon).", "HSE06 single point with band energies (24 atoms, 30 k-points, bands at 3 k-points): 32 s on 32 vCPUs (AMD EPYC).", "HSE06 single point, 2 runs (cell with vacuum): 24 s (24 atoms, 6 k-points) and 2.0 min (96 atoms, 2 k-points) on 16 vCPUs.", "Together these used 17 vCPU-hours.", "These runs were for 4 cuts of its faces together."]}}